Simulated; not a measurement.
{"formula": "Tl2ZrW3O12", "space_group": "R-3m", "property": "relaxed structure and formation energy", "method": {"name": "r²SCAN", "program": "our DFT code", "known_error": "On oxides and halides in our tests, it missed measured formation enthalpies by 0.07 eV per atom and volumes by 1% on average. Its competing phases and elements may have used any of our builds. Put on one zero, their energies agreed within 0.13 meV per atom in nine of ten, but about one magnetic run in fifty ended in another state."}, "notes": ["A learned potential took the relaxation's first steps, and DFT finished it. No distortion of lower symmetry was looked for, except any that an order of spins or orbitals brings, so the crystal may be unstable against one.", "The values with spin–orbit coupling rest on a further run, with no atom moved. All the others leave it out. In our tests on six compounds, our DFT code and VASP differed by 0.01 eV per atom on average in the coupling's effect on the formation energy.", "The hull is built from a list of measured and predicted phases of these elements, in the same method. Most of those were relaxed by a learned potential and then loosely by DFT, which in a few left the potential's cell as it was.", "In our tests the cohesive energies of 22 transition metals missed by 0.4 eV per atom on average, and a compound carries its elements' errors in proportion.", "Without spin–orbit coupling, which lowers free atoms of Tl, Pb, Bi and Po, the cohesive energy is too high.", "A label such as O1 counts that element's sites, in the structure's order.", "The formation energy is relative to hcp Tl, ω-Zr (lower in r²SCAN than its usual form), bcc W and O₂ molecules.", "In a wide-gap oxide of Ti, V, Nb, Ta, Mo or W, the gap in r²SCAN is typically 0 to 15% below the measured edge of absorption, by our tests.", "With spin–orbit coupling a gap in r²SCAN is usually too narrow, so it needn't be nearer the real one than the gap without."], "values": {"formation_energy_eV_per_atom": -2.335, "energy_above_hull_meV_per_atom": 28, "cohesive_energy_eV_per_atom": 6.1, "band_gap_eV": 3.07, "gap_is_direct": false, "least_direct_gap_eV": 3.09, "density_g_per_cm3": 7.28, "volume_Å3_per_atom": 15.75, "magnetic_order": "none", "formation_energy_with_spin_orbit_eV_per_atom": -2.304, "band_gap_with_spin_orbit_eV": 2.89, "least_direct_gap_with_spin_orbit_eV": 2.97, "dimensions_of_bonding": 3, "is_polar": false, "nearest_neighbours_Å": {"W–O": 1.89, "Zr–O": 2.09, "Tl–O": 2.86}, "neighbours": {"Tl": "6 O (3 at 2.86 and 3 at 3.25 Å) [9 more O at 3.76 to 3.84 Å]", "Zr": "6 O at 2.09 Å [ZrO₆ octahedron]", "W": "6 O (2 at 1.89 and 4 at 1.92 Å) [WO₆ octahedron]", "O1": "2 W at 1.92 Å (145° apart) and 1 Tl at 3.25 Å", "O2": "1 W at 1.89 Å, 1 Zr at 2.09 Å (W–O–Zr 139°) and 1 Tl at 2.86 Å"}, "shortest_distances_of_other_pairs_Å": {"W–W": 3.66, "Zr–W": 3.72, "Tl–W": 3.81}, "lowest_mixture_of_other_formulas": [{"formula": "Tl2W4O13", "space_group": "P1", "share_of_atoms": 0.528, "formation_energy_eV_per_atom": -2.138, "structure_is_by_analogy": true}, {"formula": "Tl2W2O7", "space_group": "P2_1/c", "share_of_atoms": 0.306, "formation_energy_eV_per_atom": -1.999, "structure_is_by_analogy": true}, {"formula": "ZrO2", "space_group": "P2_1/c", "share_of_atoms": 0.167, "formation_energy_eV_per_atom": -3.742, "structure_is_from": "the Materials Project"}], "energy_above_that_mixture_meV_per_atom": 28}, "structure": {"cell": {"a": 7.314, "c": 18.362}, "sites": [["Tl", "6c", 0, 0, 0.3396], ["Zr", "3a", 0, 0, 0], ["W", "9d", 0.5, 0, 0.5], ["O", "18h", 0.1212, 0.8788, 0.1837], ["O", "18h", 0.1337, 0.8663, 0.9335]], "relaxed_in": "r²SCAN", "before_relaxation": {"source": "a calculated one from the Alexandria database", "space_group": "R-3m", "cell": {"a": 7.439, "c": 18.625}, "sites": [["Tl", "6c", 0, 0, 0.3408], ["Zr", "3a", 0, 0, 0], ["W", "9d", 0.5, 0, 0.5], ["O", "18h", 0.122, 0.878, 0.184], ["O", "18h", 0.1333, 0.8667, 0.9338]]}}, "notes_on_the_results": {"notes": ["Through its 6 O, Tl shares faces with 3 W, and corners with 3 Zr. Through its 6 O, Zr shares corners with 6 Tl and 6 W. Through its 6 O, W shares faces with 2 Tl, and corners with 2 Zr and 4 W (W–O–W 145°).", "Another structure of this formula, one built by analogy with a form of Tl₂ZrTe₃O₁₂, in space group C2, lies 25 meV per atom below the crystal. That structure has a formation energy of −2.360 eV per atom and 16.0 Å³ per atom, and is listed with 18 atoms in its primitive cell. On its own mesh of k-points, that structure's gap is 3.4 eV in r²SCAN.", "No moments survive from a start with parallel spins.", "The band gap is indirect, from a point near k = (0.2, 0.4, 1) to a point near k = (0.33, 0.33, 0). At their nearest, the two edges' k-points lie 0.12 Å⁻¹ apart. The least direct gap lies at a point near k = (0.35, 0.35, 0). Here k is in the reciprocal axes of the conventional cell."]}, "run_times": {"relaxation_and_ground_state": ["The learned potential PET-MAD, first guess at the structure, which DFT may not use (18 atoms): 12 s on 4 vCPUs (AMD EPYC).", "Our DFT code, r²SCAN single point, 2 runs (18 atoms): 9 s (3×3×3 k-mesh) and 15 s (50 k-points, spin-polarised) on 4 vCPUs (Intel Xeon).", "Our DFT code, r²SCAN relaxation (18 atoms, 50 k-points, 7 steps): 28 s on 4 vCPUs (Intel Xeon).", "Our DFT code, r²SCAN relaxation (18 atoms, 5×5×5 k-mesh, 2 steps): 10 s on 16 vCPUs (Intel Xeon).", "Our DFT code, r²SCAN single point with band energies, 2 runs (18 atoms, 50 k-points): 17 s (bands at 34 k-points) and 24 s (bands at 33 k-points) on 4 vCPUs (Intel Xeon).", "Our DFT code, r²SCAN+SOC single point with band energies, 2 runs (18 atoms, 3×3×3 k-mesh): 10 s (with a search for the band edges over many further k-points) and 11 s (bands at 11 k-points) on 16 vCPUs (Intel Xeon).", "Together these used 15 vCPU-minutes."]}}